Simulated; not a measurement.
{"formula": "KNaPrNbO5", "space_group": "P4/nmm", "property": "orbital make-up of the electronic states", "method": {"name": "r²SCAN, with Löwdin's projections of the states", "program": "our DFT code", "known_error": "In our tests on 61 crystals, our DFT code and VASP agreed within 0.05 eV on a centre and 1 point on a share nine times in ten, but another choice of orbitals often changes a share by 10 to 60% of itself, and typically moves a centre by 0.1 eV, or by 0.3 for an early metal's d and 0.7 for a metal's p."}, "notes": ["Our DFT code projects the states on free atoms' orbitals, made orthogonal by Löwdin's method, and our own script averages over energy, so counts and shares are approximate.", "A shell's centre is the mean energy of the middle 80% of its filled states, over all its element's atoms, and its marks are the means around their 10% and 90% points. Its count includes its share of the bonds, so a formally empty shell has one too.", "What a shell has below the lowest energy that is counted, as in the 2s bands of N, O and F, is left out, so its count can be short.", "Energies are from the valence-band top, and states are counted down to −12 eV, or −17 for K 3p. A shell may have gaps between its marks, so its centre is a mean and needn't be a level. Weight in a distant band can pull a mark far out, and the centre too.", "The shares of the highest filled and the lowest empty state are means over any states that are degenerate with them. Those within 0.3 eV can differ, since a flatter band nearby can outweigh that state.", "The rest of the states lies in shells that aren't named, such as most elements' outer s, or in no orbital, as between the atoms. Most metals' empty p shells aren't projected on, so their neighbours' counts and shares take in part of that weight.", "The d shell of Pr is wide enough to take in part of the neighbours' states, so its weight in the filled states can be too high.", "The remaining notes are on the crystal's structure and ground state.", "Pr is calculated as trivalent, with its 4f electrons held in the core, so their moment and levels are left out. Its PAW file is pslibrary's, regenerated with an added f projector that was set by agreement with VASP.", "Pr's filled 4f level can really lie above the anions' bands, and narrow the gap greatly.", "The gap in r²SCAN is usually too narrow, unless a real 4f level lies inside it."], "values": {"filled_shells": {"K 3p": {"electrons_per_atom": 6.0, "centre_eV": -12.69, "lower_mark_eV": -12.8, "upper_mark_eV": -12.6}, "Pr 5d": {"electrons_per_atom": 1.2, "centre_eV": -2.54, "lower_mark_eV": -3.7, "upper_mark_eV": -1.0}, "Nb 4d": {"electrons_per_atom": 2.6, "centre_eV": -3.33, "lower_mark_eV": -3.7, "upper_mark_eV": -2.7}, "O 2p": {"electrons_per_atom": 4.9, "centre_eV": -1.91, "lower_mark_eV": -3.5, "upper_mark_eV": -0.6}}, "shares_within_0.3_eV_of_the_valence_band_top_percent": {"O 2p": 97, "Pr 5d": 1, "the rest": 2}, "shares_within_0.3_eV_of_the_conduction_band_bottom_percent": {"Pr 5d": 44, "Nb 4d": 18, "O 2p": 17, "the rest": 20}, "shares_of_the_highest_filled_state_percent": {"O 2p": 99, "the rest": 1}, "shares_of_the_lowest_empty_state_percent": {"Pr 5d": 45, "Nb 4d": 19, "O 2p": 15, "the rest": 21}}, "structure": {"origin_choice": 2, "cell": {"a": 5.766, "c": 8.26}, "sites": [["K", "2a", 0.75, 0.25, 0], ["Na", "2c", 0.25, 0.25, 0.2411], ["Pr", "2b", 0.75, 0.25, 0.5], ["Nb", "2c", 0.25, 0.25, 0.7454], ["O", "2c", 0.25, 0.25, 0.9675], ["O", "8j", 0.0207, 0.0207, 0.6745]], "relaxed_in": "r²SCAN", "starting_structure": "a calculated one from the Materials Project"}, "ground_state": {"method": "r²SCAN", "program": "our DFT code", "energy_above_hull_meV_per_atom": 0, "magnetic_order_without_4f_moments": "none"}, "notes_on_the_results": {"notes": ["The highest energy at which K 3p holds most of the states is −12.58 eV, and the next band begins 8.50 eV above that."]}, "run_times": {"this_property": ["Our DFT code, r²SCAN single point with density of states (18 atoms, 75 k-points, 700-point k-mesh for the density of states): 13 s on 16 vCPUs (AMD EPYC)."]}}